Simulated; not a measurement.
{"material": "amorphous SiO₂/largely crystalline HfO₂ with an oxide layer of 50% Gd and 50% Ta", "family": "dipole layers between amorphous silica and largely crystalline hafnia", "design": {"dopant": "Gd", "codopant": "Ta", "share": 50}, "added_cations_1e14_per_cm2": {"Gd": 3.63, "Ta": 3.63}, "method": "Learned potentials made this structure. NEP89 quenched the two films, and PET-MAD relaxed them, and then, with every mass set to 25 u, melted the middle of the stack at 5000 K, held it at 3200 K for 4.5 ps, cooled it to 1400 K in 9 ps and then to 100 K, and relaxed it. r²SCAN in VASP at 420 eV (PAW, Γ point, dipole correction) then relaxed it for up to 12 steps, towards 0.12 eV/Å. Atoms tagged 0 stayed where the potentials put them, and those tagged 2 moved as one body. A threshold shift is the vacuum step of a blank, which is the same stack with a layer of HfO₂, less this stack's. The learned potential is poor for open 4f shells, so it melted Y in place of Gd, and only the DFT relaxation tells the two apart. There Gd is trivalent, with its 4f electrons held in the core, so their levels are left out of the gap. Our DFT code has no PAW file of Eu, Gd or Yb with 4f in the core, so VASP calculated these cells. The undoped ones are our DFT code's.", "check_against_measurements": "This method missed its check: for six elements, differences between mean shifts were 0.32 V off, where 0.25 was allowed and predicting no change gives 0.44. That supports a large change's direction, and not its size. The other quantities are unchecked. Measured with Gd alone, in other stacks: about −0.35 V from a cap of unknown dose, though +0.11 V without the gate's silicon overlayer (Caraveo-Frescas et al., Applied Physics Letters, 2012).", "limits": "There is no silicon channel, gate metal or fixed charge, and the layer was put at the interface by hand. The potentials have no explicit long-range electrostatics. PET-MAD's energies favour large dipoles more than r²SCAN's do, so it probably exaggerates differences between layers. The slab's free faces can set its gap. The melt's height is fixed by an assumed volume for each oxide, which the added thickness mostly repeats.", "note": "This is one small glass. Its step scatters from glass to glass by 0.6 to 1.2 V, depending on the layer, so only the mean of many is a prediction. A state's shares are of its weight inside VASP's PAW spheres, and another division would give other shares.", "zero_of_the_shifts": "The blank only adds HfO₂ to HfO₂, which should shift nothing, yet its vacuum step lies 0.26 ± 0.05 V from that of the stack with no layer, for an unknown cause. So the zero of these shifts is unsure by about that much, and those from the blank were mostly more negative than the measured ones. This layer's mean shift is negative from the blank and positive from the stack with no layer, so the calculation doesn't show which way it moves a threshold.", "threshold_shift_of_all_cells_V": {"mean": -0.164, "standard_error": 0.07, "cells": 128, "mean_from_the_stack_with_no_layer": 0.1}, "r2SCAN": {"vacuum_step_hafnia_less_silica_eV": -2.188, "slab_gap_eV": 3.96, "highest_filled_state_shares": {"O": 0.92, "Si": 0.0, "Hf": 0.02, "Ta": 0.03, "Gd": 0.03}, "lowest_empty_state_shares": {"O": 0.14, "Si": 0.0, "Hf": 0.85, "Ta": 0.01, "Gd": 0.0}, "threshold_shift_V": 0.411, "largest_force_left_eV_per_angstrom": 0.293, "dopants": {"Gd": {"effective_coordination_number": 5.3, "oxygen_bond_angstrom": 2.259, "share_of_its_oxygens_on_Si": 0.4, "share_of_its_oxygens_on_Hf": 0.5}, "Ta": {"effective_coordination_number": 4.97, "oxygen_bond_angstrom": 1.935, "share_of_its_oxygens_on_Si": 0.22, "share_of_its_oxygens_on_Hf": 0.44}}, "Si_O_Si_bridges": 41, "oxygens_on_one_Si": 14, "O_O_bonds": 0}, "structure_from_the_learned_potentials": {"cell_angstrom": [10.5, 10.5, 30.0], "elements": "O O Si O Si Si Si O O O O Si O O O O O O O Si O Si O Si O Si Si O O Si O Si O O O O O Si O O Si O Si Si O O Si O O O O Si Si O O O Si O Si O O O O O O O O Si O Si Si O O O O O Hf O O Hf Hf Hf O O Hf O O O O O Hf O O Hf Hf Hf Hf O O O O O Hf O Hf O O O Hf O O O O O O O Hf Hf Hf Hf Hf O Hf Hf O O O O O O Hf O O Hf O O O Hf O O Hf O O O Ta O O O O O Gd Gd O O O O O Ta Gd O O O O Ta O Ta Gd O", "tags": "101011100100100101101010100100100100001110111010000001001110011101100010112121111111211222211212121111211221211222221111112121111111211112211111111111111111111111111111", "positions_angstrom": [[3.931, 1.478, 10.044], [4.858, 1.587, 7.675], [4.948, 6.83, 9.563], [4.294, 5.002, 6.753], [9.655, 2.752, 12.169], [1.495, 3.25, 12.463], [2.034, 6.634, 14.622], [9.667, 4.363, 6.157], [8.791, 8.791, 8.301], [0.62, 1.976, 11.784], [9.619, 6.216, 7.821], [8.195, 3.984, 6.778], [4.064, 6.118, 10.717], [8.882, 0.385, 5.206], [7.023, 5.058, 6.422], [8.842, 3.261, 10.89], [2.601, 3.229, 5.942], [2.5, 2.589, 13.514], [6.565, 2.42, 9.917], [2.325, 1.642, 6.042], [0.111, 9.436, 11.886], [7.65, 1.052, 6.052], [2.356, 4.338, 11.608], [9.894, 7.629, 8.557], [5.802, 7.912, 15.047], [5.708, 5.776, 7.01], [1.197, 8.036, 6.281], [9.057, 6.582, 15.267], [0.794, 8.129, 7.879], [0.125, 5.529, 6.727], [5.908, 7.888, 10.28], [8.999, 10.402, 8.306], [2.305, 1.253, 7.645], [2.825, 6.43, 13.19], [0.942, 1.291, 5.3], [7.701, 0.554, 7.604], [5.988, 5.991, 8.598], [3.509, 1.893, 8.552], [6.052, 10.486, 10.383], [8.455, 3.711, 14.443], [3.491, 5.433, 12.068], [0.524, 9.231, 5.429], [6.58, 9.126, 11.015], [2.806, 0.033, 15.539], [8.852, 1.642, 13.066], [8.339, 3.732, 8.375], [9.584, 8.308, 11.461], [3.242, 3.494, 8.562], [4.696, 9.592, 7.118], [5.389, 7.23, 6.348], [7.774, 2.646, 5.999], [4.857, 0.524, 6.417], [4.173, 8.086, 7.026], [8.167, 9.023, 11.048], [3.883, 7.493, 8.52], [3.593, 0.827, 5.433], [8.16, 2.562, 9.578], [5.984, 2.356, 14.812], [9.741, 7.602, 14.308], [1.544, 5.079, 7.387], [6.196, 0.616, 5.518], [9.314, 7.348, 12.75], [5.25, 1.816, 12.231], [10.022, 7.434, 10.152], [0.556, 6.672, 5.66], [8.968, 1.077, 9.516], [4.724, 4.697, 12.828], [10.387, 0.167, 5.786], [2.803, 8.039, 6.165], [2.924, 4.26, 7.157], [5.463, 1.469, 10.681], [10.269, 0.291, 7.396], [5.234, 2.676, 21.532], [8.621, 0.776, 22.05], [6.252, 4.468, 22.97], [3.827, 10.068, 14.333], [1.978, 6.214, 23.947], [5.193, 6.15, 21.656], [10.302, 2.508, 19.202], [1.741, 6.141, 20.123], [5.103, 5.912, 19.411], [2.437, 4.458, 16.75], [4.106, 9.783, 18.525], [8.613, 7.88, 21.939], [9.663, 0.965, 23.725], [8.098, 2.578, 20.499], [0.685, 1.038, 20.984], [6.251, 0.967, 22.977], [8.449, 2.715, 24.072], [3.307, 7.966, 23.908], [7.14, 6.22, 22.352], [1.385, 0.637, 15.123], [4.951, 4.721, 17.77], [1.978, 9.711, 23.95], [4.262, 7.963, 22.098], [7.141, 2.716, 22.352], [1.746, 2.554, 20.096], [8.447, 6.21, 24.067], [6.895, 7.27, 19.913], [3.35, 1.104, 20.274], [7.566, 9.806, 20.22], [9.133, 0.343, 18.048], [9.664, 4.466, 23.712], [8.661, 4.586, 18.256], [3.962, 1.342, 18.214], [3.303, 0.963, 23.898], [0.226, 2.707, 23.009], [9.247, 9.067, 14.851], [7.141, 9.717, 22.355], [8.63, 4.662, 21.932], [2.588, 6.503, 22.011], [8.446, 9.711, 24.078], [0.225, 6.213, 23.011], [0.225, 9.711, 23.02], [6.25, 7.967, 22.979], [0.938, 4.46, 24.785], [4.272, 4.348, 22.113], [4.261, 0.966, 22.09], [5.85, 8.969, 19.211], [9.368, 4.209, 20.006], [4.448, 2.968, 13.742], [3.518, 4.823, 20.275], [9.663, 7.966, 23.721], [8.94, 7.946, 19.729], [3.305, 4.467, 23.897], [10.111, 6.34, 19.912], [0.674, 3.529, 16.714], [2.772, 9.642, 22.016], [6.615, 4.628, 19.719], [5.106, 7.334, 17.804], [3.136, 7.973, 17.749], [5.247, 9.714, 21.345], [0.937, 0.966, 24.794], [9.266, 0.853, 20.068], [8.935, 8.249, 17.707], [0.05, 3.937, 12.912], [1.728, 8.113, 19.299], [1.976, 2.712, 23.945], [0.936, 7.96, 24.792], [4.117, 7.701, 20.031], [1.708, 9.955, 20.148], [2.71, 2.994, 18.32], [0.89, 4.334, 20.56], [2.741, 2.759, 22.073], [5.642, 9.508, 14.294], [3.158, 6.883, 15.825], [7.024, 4.932, 16.413], [1.681, 0.614, 18.538], [3.639, 1.205, 16.275], [7.01, 10.481, 15.102], [9.381, 4.747, 16.085], [5.274, 5.919, 15.813], [2.463, 9.284, 16.479], [10.196, 9.446, 20.149], [7.942, 2.578, 16.818], [6.703, 9.657, 17.53], [3.876, 4.159, 15.402], [8.371, 9.738, 16.679], [0.327, 1.503, 17.055], [5.726, 2.17, 18.31], [2.392, 5.969, 18.182], [6.054, 9.124, 12.553], [0.899, 7.775, 14.373], [7.824, 2.104, 14.964], [9.293, 0.852, 15.585], [6.757, 3.792, 17.926], [10.427, 0.136, 13.612], [1.258, 5.371, 15.26]]}, "structure_after_r2SCAN": {"cell_angstrom": [10.5, 10.5, 30.0], "elements": "O O Si O Si Si Si O O O O Si O O O O O O O Si O Si O Si O Si Si O O Si O Si O O O O O Si O O Si O Si Si O O Si O O O O Si Si O O O Si O Si O O O O O O O O Si O Si Si O O O O O Hf O O Hf Hf Hf O O Hf O O O O O Hf O O Hf Hf Hf Hf O O O O O Hf O Hf O O O Hf O O O O O O O Hf Hf Hf Hf Hf O Hf Hf O O O O O O Hf O O Hf O O O Hf O O Hf O O O Ta O O O O O Gd Gd O O O O O Ta Gd O O O O Ta O Ta Gd O", "tags": "101011100100100101101010100100100100001110111010000001001110011101100010112121111111211222211212121111211221211222221111112121111111211112211111111111111111111111111111", "positions_angstrom": [[3.979, 1.447, 10.024], [4.858, 1.587, 7.675], [5.0, 6.866, 9.547], [4.294, 5.002, 6.753], [9.798, 2.762, 12.128], [1.656, 3.276, 12.471], [2.459, 6.58, 14.648], [9.667, 4.363, 6.157], [8.791, 8.791, 8.301], [0.795, 2.06, 11.686], [9.619, 6.216, 7.821], [8.195, 3.984, 6.778], [4.244, 6.109, 10.745], [8.882, 0.385, 5.206], [7.023, 5.058, 6.422], [8.95, 3.286, 10.881], [2.601, 3.229, 5.942], [2.642, 2.567, 13.516], [6.61, 2.461, 9.969], [2.325, 1.642, 6.042], [0.313, 9.414, 11.784], [7.65, 1.052, 6.052], [2.483, 4.409, 11.664], [9.894, 7.629, 8.557], [6.345, 7.75, 14.923], [5.708, 5.776, 7.01], [1.197, 8.036, 6.281], [9.5, 6.528, 15.271], [0.794, 8.129, 7.879], [0.125, 5.529, 6.727], [6.001, 7.934, 10.189], [8.999, 10.402, 8.306], [2.305, 1.253, 7.645], [3.291, 6.4, 13.254], [0.942, 1.291, 5.3], [7.701, 0.554, 7.604], [5.988, 5.991, 8.598], [3.509, 1.893, 8.552], [6.204, 10.494, 10.305], [8.491, 3.646, 14.312], [3.755, 5.364, 12.081], [0.524, 9.231, 5.429], [6.718, 9.129, 10.945], [3.164, -0.204, 15.586], [9.067, 1.567, 12.977], [8.339, 3.732, 8.375], [9.742, 8.293, 11.451], [3.242, 3.494, 8.562], [4.696, 9.592, 7.118], [5.389, 7.23, 6.348], [7.774, 2.646, 5.999], [4.857, 0.524, 6.417], [4.173, 8.086, 7.026], [8.305, 8.987, 11.062], [3.883, 7.493, 8.52], [3.593, 0.827, 5.433], [8.2, 2.582, 9.592], [6.185, 2.028, 14.687], [10.158, 7.572, 14.314], [1.544, 5.079, 7.387], [6.196, 0.616, 5.518], [9.594, 7.376, 12.791], [5.275, 1.675, 12.203], [10.087, 7.399, 10.137], [0.556, 6.672, 5.66], [8.981, 1.084, 9.518], [4.941, 4.477, 12.749], [10.387, 0.167, 5.786], [2.803, 8.039, 6.165], [2.924, 4.26, 7.157], [5.519, 1.429, 10.639], [10.269, 0.291, 7.396], [5.788, 2.592, 21.488], [9.159, 0.704, 21.992], [6.809, 4.386, 22.896], [4.202, 9.76, 14.461], [2.534, 6.133, 23.872], [5.748, 6.076, 21.618], [10.838, 2.419, 19.188], [2.229, 6.023, 20.13], [5.659, 5.845, 19.386], [2.846, 4.386, 16.747], [4.604, 9.686, 18.481], [9.168, 7.803, 21.871], [10.219, 0.884, 23.65], [8.61, 2.491, 20.432], [1.2, 0.953, 20.994], [6.807, 0.886, 22.903], [9.005, 2.634, 23.997], [3.864, 7.884, 23.834], [7.697, 6.138, 22.277], [1.794, 0.402, 15.047], [5.438, 4.632, 17.79], [2.534, 9.63, 23.876], [4.819, 7.879, 22.043], [7.698, 2.635, 22.278], [2.249, 2.461, 20.08], [9.003, 6.128, 23.993], [7.436, 7.218, 19.829], [3.874, 1.027, 20.248], [8.09, 9.726, 20.172], [9.619, 0.348, 18.0], [10.221, 4.384, 23.637], [9.183, 4.328, 18.133], [4.395, 1.234, 18.192], [3.86, 0.882, 23.823], [0.782, 2.626, 22.934], [9.756, 9.05, 14.886], [7.697, 9.636, 22.281], [9.178, 4.562, 21.874], [3.139, 6.428, 21.965], [9.003, 9.63, 24.003], [0.782, 6.132, 22.937], [0.781, 9.63, 22.946], [6.807, 7.886, 22.904], [1.494, 4.379, 24.71], [4.832, 4.265, 22.056], [4.824, 0.888, 22.031], [6.363, 8.899, 19.153], [9.871, 4.12, 19.915], [4.63, 2.811, 13.741], [4.058, 4.775, 20.25], [10.219, 7.884, 23.646], [9.462, 7.879, 19.65], [3.862, 4.386, 23.822], [10.582, 6.23, 19.821], [1.126, 3.433, 16.654], [3.328, 9.562, 21.977], [7.189, 4.586, 19.715], [5.579, 7.245, 17.762], [3.602, 7.856, 17.807], [5.79, 9.636, 21.306], [1.494, 0.884, 24.719], [9.801, 0.781, 20.018], [9.465, 8.256, 17.676], [0.192, 3.887, 13.001], [2.27, 8.001, 19.415], [2.533, 2.631, 23.87], [1.493, 7.878, 24.718], [4.698, 7.627, 19.989], [2.201, 9.873, 20.182], [3.161, 2.906, 18.291], [1.387, 4.238, 20.539], [3.297, 2.689, 22.018], [6.055, 9.384, 14.283], [3.568, 6.802, 15.873], [7.491, 4.848, 16.423], [2.185, 0.529, 18.595], [3.937, 1.044, 16.279], [7.495, 10.332, 15.026], [9.794, 4.572, 15.865], [5.73, 5.818, 15.779], [2.75, 9.147, 16.627], [10.703, 9.384, 20.066], [8.153, 2.395, 16.708], [7.178, 9.587, 17.476], [4.273, 4.03, 15.418], [8.857, 9.729, 16.631], [0.892, 1.375, 16.989], [6.125, 2.09, 18.333], [2.823, 5.872, 18.195], [6.199, 9.118, 12.48], [1.316, 7.691, 14.329], [8.057, 1.963, 14.857], [9.71, 0.903, 15.492], [7.221, 3.68, 17.911], [10.806, 0.183, 13.483], [1.692, 5.284, 15.225]]}, "run_times": ["melt and quench of 2 cells with the learned potential PET-MAD, 64 runs (168 atoms): 2,312 to 5,656 s each on 4 vCPUs (AMD EPYC, Intel Xeon).", "r²SCAN relaxation in VASP, 128 runs (168 atoms): 1,260 to 5,704 s each on 16 vCPUs (AMD EPYC, Intel Xeon).", "HSE06 single point in VASP, 4 runs (168 atoms): 2,047 to 4,325 s each on 16 vCPUs (AMD EPYC)."]}